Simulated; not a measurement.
{"formula": "La2Cu4Ge3As", "space_group": "P4mm", "property": "relaxed structure and formation energy", "method": {"name": "r²SCAN", "program": "dft", "known_error": "On alloys and other crystals with few anions or none in our tests, it missed measured formation enthalpies by 0.05 eV per atom and volumes by 1.5% on average. Its competing phases and elements may have used any of our builds. Put on one zero, their energies agreed within 0.13 meV per atom in nine of ten, but about one magnetic run in fifty ended in another state."}, "notes": ["A learned potential took the relaxation's first steps, and DFT finished it. No distortion of lower symmetry was looked for, except any that an order of spins or orbitals brings, so the crystal may be unstable against one.", "The hull is built from a list of measured and predicted phases of these elements, in the same method. Most of those were relaxed by a learned potential and then loosely by DFT, which in a few left the potential's cell as it was.", "In our tests the cohesive energies of 22 transition metals missed by 0.4 eV per atom on average, and a compound carries its elements' errors in proportion.", "The states at the Fermi level are averaged over about 0.1 eV.", "A label such as La1 counts that element's sites, in the structure's order.", "Our list of phases has no other structure of this formula, so none was compared."], "structure": {"cell": {"a": 4.221, "c": 10.177}, "sites": [["La", "1a", 0, 0, 0], ["La", "1b", 0.5, 0.5, 0.4987], ["Cu", "2c", 0.5, 0, 0.2481], ["Cu", "2c", 0.5, 0, 0.7444], ["Ge", "1a", 0, 0, 0.3722], ["Ge", "1a", 0, 0, 0.6214], ["Ge", "1b", 0.5, 0.5, 0.1295], ["As", "1b", 0.5, 0.5, 0.8771]], "relaxed_in": "r²SCAN", "before_relaxation": {"source": "a calculated one, made by putting other elements into a structure from the Materials Project or the Crystallography Open Database and relaxing it with the learned potential PET-OMat", "space_group": "P4mm", "cell": {"a": 4.209, "c": 10.371}, "sites": [["La", "1a", 0, 0, 0], ["La", "1b", 0.5, 0.5, 0.4981], ["Cu", "2c", 0.5, 0, 0.2495], ["Cu", "2c", 0.5, 0, 0.7455], ["Ge", "1a", 0, 0, 0.3751], ["Ge", "1a", 0, 0, 0.6216], ["Ge", "1b", 0.5, 0.5, 0.1293], ["As", "1b", 0.5, 0.5, 0.8794]]}}, "values": {"formation_energy_eV_per_atom": -0.639, "energy_above_hull_meV_per_atom": 32, "cohesive_energy_eV_per_atom": 4.43, "band_gap_eV": 0.0, "states_at_fermi_level_per_eV_per_atom": 0.15, "unenhanced_sommerfeld_coefficient_mJ_per_K2_per_mol_of_atoms": 0.34, "density_g_per_cm3": 7.55, "volume_Å3_per_atom": 18.14, "magnetic_order": "none", "dimensions_of_bonding": 3, "is_polar": true, "nearest_neighbours_Å": {"Cu–Ge": 2.43, "Cu–As": 2.51, "La–As": 3.24, "La–Ge": 3.24}, "neighbours": {"La1": "4 As at 3.24 Å, 4 Ge at 3.26 Å and 8 Cu (4 at 3.29 and 4 at 3.35 Å) [2 more Ge at 3.79 to 3.85 Å]", "La2": "8 Ge (4 at 3.24 and 4 at 3.25 Å) and 8 Cu (4 at 3.27 and 4 at 3.31 Å) [1 more Ge at 3.76 Å]", "Cu1": "4 Ge (2 at 2.43 and 2 at 2.46 Å), 4 Cu at 2.98 Å and 4 La (2 at 3.29 and 2 at 3.31 Å)", "Cu2": "2 Ge at 2.45 Å, 2 As at 2.51 Å, 4 Cu at 2.98 Å and 4 La (2 at 3.27 and 2 at 3.35 Å)", "Ge1 and Ge2": "4 Cu at 2.45 to 2.46 Å, 1 Ge at 2.54 Å and 4 La at 3.24 to 3.25 Å [1 more La at 3.79 to 3.85 Å]", "Ge3": "4 Cu at 2.43 Å, 1 As at 2.57 Å and 4 La at 3.26 Å [1 more La at 3.76 Å]", "As": "4 Cu at 2.51 Å, 1 Ge at 2.57 Å and 4 La at 3.24 Å"}, "lowest_mixture_of_other_formulas": [{"formula": "LaCu9Ge4", "space_group": "I4/mcm", "share_of_atoms": 0.4, "formation_energy_eV_per_atom": -0.221, "structure_is_by_analogy": true}, {"formula": "LaCu2Ge2", "space_group": "I4/mmm", "share_of_atoms": 0.357, "formation_energy_eV_per_atom": -0.601, "structure_is_from": "the Materials Project"}, {"formula": "LaAs", "space_group": "Fm-3m", "share_of_atoms": 0.2, "formation_energy_eV_per_atom": -1.838, "structure_is_from": "the Materials Project"}, {"formula": "Ge", "share_of_atoms": 0.043}], "energy_above_that_mixture_meV_per_atom": 32}, "notes_on_the_results": {"notes": ["Through its 4 As, La1 shares edges with 4 La, and corners with 4 La (La–As–La 135°). That count leaves out Cu and Ge.", "The formation energy is relative to double hcp La, fcc Cu, diamond Ge and black As (not its usual form).", "No lower state came from starting with parallel spins."]}, "run_times": {"relaxation_and_ground_state": ["The learned potential PET-MAD, first guess at the structure, which DFT may not use (10 atoms): 14 s on 4 vCPUs (AMD EPYC).", "r²SCAN single point, 5 runs (10 atoms): from 12 s (196 k-points, light settings) to 28 s (486 k-points) on 4 vCPUs (AMD EPYC), summing to 1.7 min.", "r²SCAN relaxation (10 atoms, 200 k-points, 5 steps): 35 s on 4 vCPUs (AMD EPYC).", "r²SCAN relaxation (10 atoms, 486 k-points, 4 steps): 15 s on 16 vCPUs (AMD EPYC).", "r²SCAN single point with band energies (10 atoms, 256 k-points, bands at 126 k-points): 16 s on 16 vCPUs (AMD EPYC).", "Together these used 18 vCPU-minutes."]}}